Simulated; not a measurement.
{"formula": "BaPd2AuP", "space_group": "P4/nmm", "property": "relaxed structure and formation energy", "method": {"name": "r²SCAN", "program": "dft", "known_error": "On compounds other than oxides and halides in our tests, it missed measured formation enthalpies by 0.06 eV per atom and volumes by 1.6% on average. Its competing phases and elements may have used any of our builds. Put on one zero, their energies agreed within 0.13 meV per atom in nine of ten, but about one magnetic run in fifty ended in another state."}, "notes": ["A learned potential took the relaxation's first steps, and DFT finished it. No distortion of lower symmetry was looked for, except any that an order of spins or orbitals brings, so the crystal may be unstable against one.", "The values with spin–orbit coupling rest on a further run, with no atom moved. All the others leave it out.", "The hull is built from a list of measured and predicted phases of these elements, in the same method. Most of those were relaxed by a learned potential and then loosely by DFT, which in a few left the potential's cell as it was.", "In our tests the cohesive energies of 22 transition metals missed by 0.4 eV per atom on average, and a compound carries its elements' errors in proportion.", "The states at the Fermi level are averaged over about 0.1 eV.", "Our list of phases has no other structure of this formula, so none was compared."], "caution": "Some of these results are doubtful; see the notes after them.", "structure": {"origin_choice": 2, "cell": {"a": 6.217, "c": 5.346}, "sites": [["Ba", "2a", 0.75, 0.25, 0], ["Pd", "4e", 0, 0, 0.5], ["Au", "2c", 0.25, 0.25, 0.1578], ["P", "2c", 0.25, 0.25, 0.6966]], "relaxed_in": "r²SCAN", "before_relaxation": {"source": "a calculated one, made by putting other elements into a structure from the Materials Project or the Crystallography Open Database and relaxing it with the learned potential PET-OMat", "space_group": "P4/nmm", "origin_choice": 2, "cell": {"a": 6.356, "c": 5.271}, "sites": [["Ba", "2a", 0.75, 0.25, 0], ["Pd", "4e", 0, 0, 0.5], ["Au", "2c", 0.25, 0.25, 0.152], ["P", "2c", 0.25, 0.25, 0.6844]]}}, "values": {"formation_energy_eV_per_atom": -0.764, "energy_above_hull_meV_per_atom": 25, "cohesive_energy_eV_per_atom": 4.17, "band_gap_eV": 0.0, "states_at_fermi_level_per_eV_per_atom": 0.58, "unenhanced_sommerfeld_coefficient_mJ_per_K2_per_mol_of_atoms": 1.36, "density_g_per_cm3": 9.29, "volume_Å3_per_atom": 20.66, "magnetic_order": "none", "formation_energy_with_spin_orbit_eV_per_atom": -0.762, "band_gap_with_spin_orbit_eV": 0.0, "states_at_fermi_level_with_spin_orbit_per_eV_per_atom": 0.57, "dimensions_of_bonding": 3, "is_polar": false, "nearest_neighbours_Å": {"Pd–P": 2.44, "Au–P": 2.47, "Ba–Au": 3.22}, "neighbours": {"Ba": "4 Au at 3.22 Å, 8 Pd at 3.46 Å and 4 P at 3.51 Å", "Pd": "2 P at 2.44 Å (180° apart), 2 Au at 2.86 Å, 4 Pd at 3.11 Å and 4 Ba at 3.46 Å", "Au": "2 P at 2.47 and 2.88 Å, 4 Pd at 2.86 Å and 4 Ba at 3.22 Å", "P": "4 Pd at 2.44 Å, 2 Au at 2.47 and 2.88 Å and 4 Ba at 3.51 Å"}, "lowest_mixture_of_other_formulas": [{"formula": "BaPd8P4", "space_group": "I4/m", "share_of_atoms": 0.371, "formation_energy_eV_per_atom": -0.676, "structure_is_by_analogy": true}, {"formula": "BaPd3P", "space_group": "I4_1md", "share_of_atoms": 0.286, "formation_energy_eV_per_atom": -0.837, "structure_is_from": "OQMD"}, {"formula": "BaAu2", "space_group": "P6/mmm", "share_of_atoms": 0.257, "formation_energy_eV_per_atom": -0.816, "structure_is_from": "the Materials Project"}, {"formula": "BaAuP", "space_group": "P6_3/mmc", "share_of_atoms": 0.086, "formation_energy_eV_per_atom": -1.042, "structure_is_from": "the Materials Project"}], "energy_above_that_mixture_meV_per_atom": 25}, "notes_on_the_results": {"notes": ["In a separate calculation of its elastic constants at 0 K, a strain lowered the structure's energy, so it came out mechanically unstable. These values are for it undistorted.", "Through its 4 P, Ba shares edges with 4 Ba, and corners with 4 Ba (Ba–P–Ba 125°). That count leaves out Pd and Au.", "The formation energy is relative to bcc Ba, fcc Pd (ferromagnetic in r²SCAN, unlike the real metal; the moments lower that metal by about 10 meV per Pd atom), fcc Au and black P (measured enthalpies usually start from red P or else from white P, which lies higher).", "No lower state came from starting with parallel or opposed spins."]}, "run_times": {"relaxation_and_ground_state": ["r²SCAN single point, 8 runs (10 atoms): from 10 s (200 k-points, light settings) to 20 s (160 k-points, spin-polarised, light settings) on 4 vCPUs (AMD EPYC), summing to 2.0 min.", "r²SCAN single point, 4 runs (spin-polarised, light settings): from 11 s (10 atoms, 160 k-points) to 21 s (20 atoms, 100 k-points) on 16 vCPUs (AMD EPYC), summing to 66 s.", "r²SCAN relaxation (10 atoms, 180 k-points, 5 steps): 24 s on 4 vCPUs (AMD EPYC).", "r²SCAN single point with band energies (10 atoms, 250 k-points, bands at 123 k-points): 13 s on 16 vCPUs (AMD EPYC).", "r²SCAN single point with density of states (10 atoms, 108 k-points, 864-point k-mesh for the density of states): 24 s on 4 vCPUs (AMD EPYC).", "r²SCAN+SOC single point with density of states (10 atoms, 108 k-points, 864-point k-mesh for the density of states): 16 s on 16 vCPUs (AMD EPYC).", "Together these used 37 vCPU-minutes."]}}